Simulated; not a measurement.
{"formula": "C12H12N2O3", "space_group": "P-1", "property": "orbital make-up of the electronic states", "method": {"name": "r²SCAN+rVV10, with Löwdin's projections of the states", "program": "our DFT code", "known_error": "In our tests on 61 crystals, our DFT code and VASP agreed within 0.05 eV on a centre and 1 point on a share nine times in ten, but another choice of orbitals often changes a share by 10 to 60% of itself, and typically moves a centre by 0.1 eV, or by 0.3 for an early metal's d and 0.7 for a metal's p."}, "notes": ["Our DFT code projects the states on free atoms' orbitals, made orthogonal by Löwdin's method, and our own script averages over energy, so counts and shares are approximate.", "A shell's centre is the mean energy of the middle 80% of its filled states, over all its element's atoms, and its marks are the means around their 10% and 90% points. Its count includes its share of the bonds, so a formally empty shell has one too.", "Energies are from the valence-band top, and states are counted down to −12 eV. A shell may have gaps between its marks, so its centre is a mean and needn't be a level. Weight in a distant band can pull a mark far out, and the centre too.", "The shares of the highest filled and the lowest empty state are means over any states that are degenerate with them. Those within 0.3 eV can differ, since a flatter band nearby can outweigh that state.", "The rest of the states lies in shells that aren't named, such as most elements' outer s, or in no orbital, as between the atoms."], "caution": "Some of these results are doubtful; see the notes after them.", "structure": {"cell": {"a": 7.238, "b": 7.986, "c": 10.129, "alpha": 97.37, "beta": 97.24, "gamma": 115.11}, "sites": [["C", "2i", 0.0331, 0.2749, 0.0918], ["C", "2i", 0.0424, 0.4359, 0.3257], ["C", "2i", 0.0747, 0.6704, 0.8165], ["C", "2i", 0.1418, 0.191, 0.6776], ["C", "2i", 0.1759, 0.2563, 0.8164], ["C", "2i", 0.2141, 0.3822, 0.3734], ["C", "2i", 0.24, 0.0893, 0.6248], ["C", "2i", 0.2407, 0.3199, 0.1295], ["C", "2i", 0.3141, 0.2229, 0.9064], ["C", "2i", 0.3578, 0.4155, 0.2725], ["C", "2i", 0.3808, 0.0632, 0.7159], ["C", "2i", 0.4236, 0.1304, 0.8545], ["H", "2i", 0.0562, 0.803, 1.0087], ["H", "2i", 0.0711, 0.5907, 0.6085], ["H", "2i", 0.0388, 0.223, 0.6095], ["H", "2i", 0.1124, 0.5877, 0.3248], ["H", "2i", 0.1007, 0.3383, 0.8545], ["H", "2i", 0.1454, 0.2328, 0.3792], ["H", "2i", 0.2178, 0.0398, 0.5169], ["H", "2i", 0.3023, 0.4648, 0.4743], ["H", "2i", 0.4405, 0.5672, 0.2747], ["H", "2i", 0.4771, 0.3688, 0.2984], ["H", "2i", 0.4995, 0.2991, 0.0942], ["H", "2i", 0.464, 0.8914, 0.0781], ["O", "2i", 0.2615, 0.707, 0.8506], ["O", "2i", 0.3396, 0.006, 0.2724], ["O", "2i", 0.3991, 0.8384, 0.5585], ["N", "2i", 0.3592, 0.286, 0.047], ["N", "2i", 0.4878, 0.9582, 0.6638]], "relaxed_in": "r²SCAN+rVV10", "starting_structure": "a measured one from the Crystallography Open Database"}, "values": {"filled_shells": {"C 2p": {"electrons_per_atom": 2.8, "centre_eV": -5.15, "lower_mark_eV": -9.4, "upper_mark_eV": -1.6}, "H 1s": {"electrons_per_atom": 0.7, "centre_eV": -5.76, "lower_mark_eV": -9.9, "upper_mark_eV": -2.9}, "O 2p": {"electrons_per_atom": 4.5, "centre_eV": -3.89, "lower_mark_eV": -8.7, "upper_mark_eV": -0.9}, "N 2p": {"electrons_per_atom": 2.7, "centre_eV": -7.07, "lower_mark_eV": -10.4, "upper_mark_eV": -1.8}}, "shares_within_0.3_eV_of_the_valence_band_top_percent": {"C 2p": 60, "N 2p": 24, "O 2p": 14, "H 1s": 1, "the rest": 2}, "shares_within_0.3_eV_of_the_conduction_band_bottom_percent": {"O 2p": 43, "N 2p": 28, "C 2p": 25, "H 1s": 1, "the rest": 3}, "shares_of_the_highest_filled_state_percent": {"C 2p": 61, "N 2p": 24, "O 2p": 14, "the rest": 1}, "shares_of_the_lowest_empty_state_percent": {"O 2p": 45, "N 2p": 29, "C 2p": 23, "H 1s": 1, "the rest": 3}}, "ground_state": {"method": "r²SCAN+rVV10", "program": "our DFT code", "energy_above_hull_meV_per_atom": 295, "magnetic_order": "none"}, "notes_on_the_results": {"notes": ["What a shell has below the lowest energy that is counted, as in the 2s bands of N, O and F, is left out, so its count can be short. That limit may run through a band here, so the marks and centres of N 2p may depend on it.", "The remaining notes are on the crystal's structure and ground state.", "Its volume ends 7% smaller than in the measured structure from which it began. The calculation leaves out thermal and zero-point expansion.", "In our tests on crystals of molecules, so narrow a gap in r²SCAN+rVV10 was typically 25 to 40% narrower than HSE06's, which may itself be too narrow."]}, "run_times": {"this_property": ["Our DFT code, r²SCAN+rVV10 single point with density of states (58 atoms, 48 k-points, 432-point k-mesh for the density of states): 78 s on 16 vCPUs (AMD EPYC)."]}}